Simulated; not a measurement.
{"film": "amorphous In–Ga–Zn oxide (In:Ga:Zn = 3:2:1)", "defect": "an oxygen vacancy", "method": "Plane-wave PAW DFT in VASP 6.6.1, with the potentials In_d, Ga_d_GW, Zn, O and H, at 450 eV, in a periodic amorphous cell of about 72 metal atoms, made self-consistent at the one k-point (¼, ¼, ¼). Each run begins with a rough one in PBEsol, which in a charged cell gives a BRMIX warning, as it starts from neutral atoms. Every run is a single point at a structure that r²SCAN relaxed in our DFT code, in a cell that a learned potential had quenched. A defect's structure is a minimum from a search about one site. It needn't be the lowest there, nor its charge the stable one. The cell has one defect for about 100 O, and a uniform background cancels any charge. Its O are matched to the perfect film's by the least movement, which also names any vacant site, and a distance from the defect is from the nearest of that site and its H. The O K edge is the absorption of X-rays by one O's 1s electron, in the dipole approximation, as the mean of three polarisations. The cell is made self-consistent, without spin, with a whole 1s electron or half of one taken from that O and from the cell, in the meta-GGA r²SCAN or LAK. With that density held, the empty levels are found at four special k-points. A line's energy is its level, plus the cost in total energy of the whole hole in the same functional, plus one constant for each method, which puts crystalline ZnO's highest peak at 537.6 eV, the median of seven published spectra, which span 1.1 eV. Lines are Gaussians, 1 eV wide at half height, and there are no vibrations or excitations of a second electron. Everything is for 528 to 548 eV. The edge is where the cross-section first reaches 0.25 Mb, the mean energy is weighted by it, and a peak is a maximum that stands out by 3% of the highest. An initial-state shift is the depth of r²SCAN's 1s level with no hole, less the mean in the perfect cell. For that, the levels of the half of the atoms that lie furthest from the defect are aligned with the perfect cell's. The O is the hydroxyl's, or at a vacancy the one within 4 Å whose level the vacancy changes most, up or down. It's compared with the O at the same site of the perfect film. A film's spectrum would be the mean over all its O. In, Ga and Zn count as bonded to O within 2.65, 2.35 and 2.5 Å, and to H within 2.45, 2.2 and 2.25, and H to O within 1.3.", "film's_making": "The film is modelled by 8 cubic, periodic and stoichiometric cells of 174 atoms, with no surface and no hydrogen of their own. A learned potential cooled each from a melt, at 10 K/ps from 1,900 to 700 K, at no pressure. r²SCAN relaxed the cells to zero pressure, though a cube keeps a shear stress of about 1 GPa, and aged them: it put a vacancy (neutral, and +2) or a proton at each O, or a hydride beside each metal atom, relaxed, undid that and relaxed again, and kept any form that was over 0.04 eV lower with no O–O or metal–metal bond. A wider search can still find lower ones. A sputtered or ALD film isn't made so, and its structure may differ.", "known_errors": "At three sites in r²SCAN with a whole hole, a 3×3×3 mesh in place of the four k-points changed the cross-section by 1% on average, and moved the edge and peaks by at most 0.1 eV, though a faint peak can come or go. No larger cell was tried, and no second code has repeated a spectrum.", "lab_check": "Six measured peaks of crystalline β-Ga₂O₃, In₂O₃ and Mg(OH)₂ were compared with our nearest ones. On the scale that we had fixed beforehand, from the highest peaks of ZnO and MgO, r²SCAN's with a whole hole were 1.0 eV off on average, or 30% of the peaks' spacing, which misses our bar of 15%. That matched different peaks of MgO, so after seeing the spectra we set the scale here on ZnO alone. On it the miss is 0.5 eV (15%) with a whole hole in either functional, which is no fresh test. Half a hole does as well on the oxides, but gives no separate first peak in the hydroxide. The heights weren't checked, and we found no measured spectrum of a film like these or of a defect.", "series": "O K edges: oxygen vacancies in amorphous In–Ga–Zn oxide (In:Ga:Zn = 3:2:1)", "cell": {"name": "cell 3, site 121", "atoms_with_no_defect": "In36 Ga24 Zn12 O102", "side_Å": 12.99, "film's_density_g/cm³": 6.15}, "charge": "0", "metals_about_the_vacant_site_in_the_perfect_film": "InGa2", "atoms_within_4_Å_of_the_defect_or_described_below,_by_their_numbers_in_this_cell,_xyz_in_Å": "the vacant site: 0.00 0.00 0.00; Ga 37: -0.93 -0.23 -1.20; In 24: 0.40 -1.84 0.39; Ga 45: -0.81 1.11 1.66; O 133: 0.99 0.68 1.94; O 84: -2.20 -0.14 1.60; O 162: -1.47 -2.15 -0.88; O 154: -0.72 2.61 0.51; O 157: -2.13 1.13 -1.56; O 110: -0.08 -0.21 -2.88; O 141: 1.37 -2.56 -1.46; O 87: -0.37 -1.92 2.67; O 163: 2.28 -1.92 1.51; O 75: 2.32 2.43 -0.41; Ga 46: 2.22 2.13 1.45; Ga 47: 1.33 -1.41 -2.96; Ga 55: -2.07 2.88 -0.80; In 28: 1.35 -0.94 3.34; O 101: 2.84 -0.29 -2.61", "about_this_form": ["In r²SCAN this form's highest filled level lies 0.3 to 0.7 eV under the conduction edge. "], "O": "atom 84", "is": "the most changed O within 4 Å", "neighbours_(and_how_many_O_each_metal_has)": "Ga at 1.88 Å (4 O), Zn at 1.97 Å (4 O), In at 2.05 Å (5 O)", "from_the_defect_Å": 2.72, "in_the_perfect_film": "Ga at 1.94 Å (5 O), Zn at 1.94 Å (4 O), In at 2.03 Å (5 O)", "moved_from_there_Å": 0.05, "initial-state_shift_in_r²SCAN_eV": 0.21, "of_which_the_change_from_the_perfect_film_eV": 0.35, "absorption_in_the_perfect_film": {"cross-section_in_Mb_at_every_0.5_eV_from_528_eV": {"r²SCAN, whole hole": "0.00 0.00 0.00 0.00 0.01 0.03 0.11 0.25 0.40 0.54 0.68 0.87 1.12 1.16 0.94 0.64 0.58 0.66 0.66 0.59 0.61 0.62 0.54 0.47 0.42 0.38 0.34 0.32 0.35 0.38 0.39 0.41 0.43 0.45 0.46 0.47 0.50 0.51 0.52 0.55 0.58", "r²SCAN, half a hole": "0.00 0.00 0.00 0.00 0.02 0.05 0.10 0.22 0.39 0.60 0.75 0.82 0.93 1.16 1.17 0.88 0.77 0.83 0.80 0.77 0.81 0.78 0.69 0.60 0.53 0.46 0.38 0.37 0.41 0.43 0.45 0.46 0.47 0.50 0.53 0.56 0.57 0.57 0.58 0.60 0.68", "LAK, whole hole": "0.00 0.00 0.00 0.00 0.01 0.05 0.14 0.27 0.40 0.54 0.69 0.89 1.12 1.09 0.85 0.63 0.60 0.65 0.63 0.57 0.58 0.58 0.52 0.46 0.40 0.36 0.32 0.31 0.33 0.36 0.38 0.40 0.42 0.44 0.44 0.45 0.49 0.50 0.52 0.56 0.59"}, "peaks_in_eV_(and_Mb)": {"r²SCAN, whole hole": "534.3 (1.18), 536.8 (0.68), 538.3 (0.63)", "r²SCAN, half a hole": "534.7 (1.23), 536.6 (0.84), 538.1 (0.82)", "LAK, whole hole": "534.2 (1.14), 536.6 (0.65)"}, "edge_eV": {"r²SCAN, whole hole": 531.51, "r²SCAN, half a hole": 531.6, "LAK, whole hole": 531.44}, "mean_energy_eV": {"r²SCAN, whole hole": 538.8, "r²SCAN, half a hole": 538.92, "LAK, whole hole": 538.77}}, "absorption_with_the_defect": {"cross-section_in_Mb_at_every_0.5_eV_from_528_eV": {"r²SCAN, whole hole": "0.00 0.00 0.00 0.00 0.00 0.02 0.10 0.24 0.40 0.54 0.81 1.05 1.10 1.04 0.91 0.73 0.64 0.65 0.65 0.62 0.59 0.58 0.52 0.45 0.42 0.39 0.35 0.31 0.30 0.31 0.33 0.37 0.42 0.45 0.45 0.45 0.49 0.51 0.47 0.52 0.59", "r²SCAN, half a hole": "0.00 0.00 0.00 0.00 0.02 0.05 0.11 0.23 0.38 0.53 0.75 0.97 1.13 1.25 1.18 0.89 0.77 0.81 0.82 0.78 0.79 0.74 0.65 0.59 0.53 0.48 0.41 0.36 0.35 0.36 0.38 0.42 0.47 0.49 0.50 0.55 0.56 0.52 0.54 0.60 0.66", "LAK, whole hole": "0.00 0.00 0.00 0.00 0.00 0.03 0.13 0.27 0.39 0.53 0.83 1.06 1.09 0.98 0.81 0.68 0.64 0.64 0.63 0.59 0.57 0.55 0.49 0.44 0.41 0.37 0.33 0.30 0.29 0.29 0.31 0.35 0.40 0.44 0.44 0.43 0.48 0.50 0.47 0.53 0.59"}, "peaks_in_eV_(and_Mb)": {"r²SCAN, whole hole": "534.0 (1.10), 546.3 (0.51)", "r²SCAN, half a hole": "534.6 (1.26), 536.7 (0.83), 545.8 (0.57)", "LAK, whole hole": "533.8 (1.10)"}, "edge_eV": {"r²SCAN, whole hole": 531.53, "r²SCAN, half a hole": 531.57, "LAK, whole hole": 531.42}, "mean_energy_eV": {"r²SCAN, whole hole": 538.65, "r²SCAN, half a hole": 538.74, "LAK, whole hole": 538.62}}, "change_from_the_perfect_film_eV": {"edge": {"r²SCAN, whole hole": 0.02, "r²SCAN, half a hole": -0.03, "LAK, whole hole": -0.02}, "mean energy": {"r²SCAN, whole hole": -0.16, "r²SCAN, half a hole": -0.18, "LAK, whole hole": -0.15}}, "run_times": ["r²SCAN ground state, with core levels and field gradients, in VASP, 2 runs (173 to 174 atoms): 845 to 928 s each on 16 vCPUs (AMD EPYC, Intel Xeon).", "r²SCAN single point with a core hole, and its absorption at that density, in VASP, 2 runs (173 to 174 atoms): 2,205 to 2,368 s each on 16 vCPUs (AMD EPYC).", "r²SCAN single point with half a core hole, and its absorption at that density, in VASP, 2 runs (173 to 174 atoms): 1,930 to 2,153 s each on 16 vCPUs (AMD EPYC, Intel Xeon).", "LAK single point with a core hole, and its absorption at that density, in VASP, 2 runs (173 to 174 atoms): 2,255 to 3,966 s each on 16 vCPUs (AMD EPYC, Intel Xeon).", "LAK ground state, with core levels and field gradients, in VASP, 2 runs (173 to 174 atoms): 721 to 927 s each on 16 vCPUs (AMD EPYC)."]}